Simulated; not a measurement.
{"formula": "CsThTe2Br", "space_group": "P2_1/m", "property": "effective masses", "method": {"name": "r²SCAN+rVV10 without spin–orbit coupling or phonons, as the bare bands' conductivity masses, averaged over each edge's carriers at 300 K", "program": "The DFT code and BoltzTraP2 26.3.1", "known_error": "We have no test on the bands of thorium, whose masses depend strongly on the functional."}, "notes": ["A carrier's mass is the harmonic mean over directions.", "The distance to the next band is the least at one k-point, among the states within 0.1 eV of the edge.", "Values are capped at 50 mₑ. A heavier mass is only rough, and the interpolation's noise can make it far too light.", "In reality an actinide's 5f bands are much changed by spin–orbit coupling and by correlation, which are left out, so the figures for any edge that is made of them are only a rough guide.", "Coordinates of k are in the reciprocal axes of the conventional cell.", "The remaining notes are on the crystal's structure and ground state.", "The gap in r²SCAN+rVV10 is typically 20 to 30% too narrow, by our tests."], "caution": "The crystal's structure or ground state is in some doubt; see the notes after the results.", "structure": {"cell": {"a": 9.989, "b": 4.578, "c": 9.903, "beta": 107.45}, "sites": [["Cs", "2e", 0.2077, 0.25, 0.2954], ["Th", "2e", 0.3496, 0.25, 0.8084], ["Te", "2e", 0.6114, 0.25, 0.3825], ["Te", "2e", 0.6777, 0.25, 0.9753], ["Br", "2e", 0.0558, 0.25, 0.6818]], "relaxed_in": "r²SCAN+rVV10", "starting_structure": "a calculated one from the Alexandria database"}, "values": {"electron_mass_mₑ": 0.86, "electron_masses_by_direction_mₑ": {"along b": 0.39, "along c": 1.1, "normal to the bc plane": "over 50"}, "electron_density_of_states_mass_mₑ": 1.6, "effective_density_of_conduction_states_at_300_K_per_cm3": 5.2e+19, "conduction_bottom_at": "Γ", "distance_to_the_next_conduction_band_eV": 0.31, "hole_mass_mₑ": 1.4, "hole_masses_by_direction_mₑ": {"along c": 0.64, "along b": 1.6, "normal to the bc plane": "over 50"}, "hole_density_of_states_mass_mₑ": 2.4, "effective_density_of_valence_states_at_300_K_per_cm3": 9.2e+19, "valence_top_at": "zone-boundary point k = (0.5, 0, −0.5)", "distance_to_the_next_valence_band_eV": 0.19}, "ground_state": {"method": "r²SCAN+rVV10", "program": "dft", "energy_above_hull_meV_per_atom": 48, "magnetic_order": "none"}, "notes_on_the_results": {"notes": ["Electrons, whose edge lies at Γ: 0.39 mₑ along b, 1.05 along c and 78 normal to the bc plane, with a harmonic mean of 0.86. Their density-of-states mass, with all bands and valleys, is 1.62 mₑ. At the edge's own wavevector, the next band lies 0.38 eV higher. Among the states within 0.1 eV of the edge, that vertical distance falls to about 0.31 eV.", "Holes, whose edge lies at the zone-boundary point k = (0.5, 0, −0.5): 0.64 mₑ along c, 1.64 along b and 120 normal to the bc plane, with a harmonic mean of 1.37. Their density-of-states mass, with all bands and valleys, is 2.38 mₑ. At the edge's own wavevector, the next band lies 0.39 eV lower. Among the states within 0.1 eV of the edge, that vertical distance falls to about 0.19 eV.", "The remaining notes are on the crystal's structure and ground state.", "The crystal's relaxation moved far from the starting structure."]}, "run_times": {"this_property": ["r²SCAN+rVV10 single point with band energies, 6 runs (10 atoms, 30 k-points): from 5 s (bands at 46 k-points) to 62 s (bands at 320 k-points) on 16 vCPUs, summing to 2.7 min.", "BoltzTraP2, band interpolation and Boltzmann transport (10 atoms, 6 bands, 557 irreducible k-points): 17 s on 4 vCPUs (AMD EPYC).", "Together these used 45 vCPU-minutes."]}}